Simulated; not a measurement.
{"formula": "MgZn7Se8", "space_group": "F-43m", "property": "point defect", "of": {"defect": "Mn on Mg's site"}, "method": {"name": "HSE06 supercell at one k-point, with the atoms relaxed from where r²SCAN left them after a search in PBEsol, and corrected for its size, with r²SCAN's changes of energy in a larger supercell of 128 atoms", "program": "VASP 6.6.1, with our DFT code for the band gap and the permittivities, and pydefect 0.10.1 for the correction", "known_error": "Twelve levels of V to Ni in five semiconductors, none an oxide or halide, lay 0.2 eV too near the valence band on average and up to 0.75; those tests had no larger supercell and no relaxation in the hybrid."}, "notes": ["Where Mn has a partly filled d or f shell, its levels are less sure, since its starting structures and spins are r²SCAN's, and a hybrid too can misplace such a shell.", "Only the nearest neighbours are listed, so longer bonds may be left out.", "The remaining notes are on the crystal's structure and ground state.", "The gap in r²SCAN is typically 20 to 30% too narrow, by our tests."], "caution": "Some of these results are doubtful; see the notes after them.", "values": {"host_band_gap_eV": 2.49, "stable_charges": [0], "transition_levels": []}, "structure": {"cell": {"a": 11.402}, "sites": [["Mg", "4a", 0, 0, 0], ["Zn", "4b", 0.5, 0.5, 0.5], ["Zn", "24g", 0, 0.25, 0.25], ["Se", "16e", 0.128, 0.128, 0.128], ["Se", "16e", 0.6251, 0.6251, 0.6251]], "relaxed_in": "r²SCAN", "starting_structure": "an ordered model of a disordered alloy, made by putting other elements into a structure from the Materials Project or the Crystallography Open Database and relaxing it with the learned potential PET-OMat"}, "ground_state": {"method": "r²SCAN", "program": "our DFT code", "energy_above_hull_meV_per_atom": 9, "magnetic_order": "none"}, "notes_on_the_results": {"notes": ["Charges from +3 to −1 were calculated, in a supercell of 64 atoms whose images lie 11.4 Å apart. There, at one mean-value k-point, away from Γ, VASP relaxed 23 defect structures with PBEsol, and then, with r²SCAN, the best at each charge that the defect held. A relaxation stops, often at its first step in the second functional, once it is predicted to gain under 4 meV more in the first or 8 meV in the second, and that gain is counted. One that runs out of steps may have up to 50 meV left. The size correction (after Kumagai and Oba) uses a static permittivity of 9.1.", "VASP then relaxed the perfect cell and five of the defect's structures in HSE06, on the same lattice. The perfect cell's atoms hardly moved. The valence-band top is the perfect cell's highest level, moved by r²SCAN's step from its k-point to the true top, and the gap of 2.5 eV is HSE06's by our DFT code.", "With r²SCAN, VASP also relaxed the states that are stable or nearly so in a larger supercell, of 128 atoms whose images lie 16.1 Å apart, and corrected them likewise. That changed their energies by 0.00 eV at +1 and 0.00 eV at 0. HSE06 wasn't run in that cell, and its energies at those charges are given the same changes.", "The defect is neutral at every Fermi level, with no level found in the gap. No positive state was found to be stable in the gap (though the crossing (+1/0) lies only 0.02 eV inside the valence band). No negative state was found to be stable in the gap.", "Counting from the valence-band top, the study from r²SCAN's energies, in the same gap, has no level in the gap.", "At a charge of 0, with five unpaired electrons and 98% of the atoms' spin on one Mn, it has 4 Se at 2.52 Å, where Mg had 4 Se at 2.53 Å.", "In HSE06 some of the charge is in a band at a charge of +3, so that state is left out.", "The defect's own relaxation in HSE06 gained 0.04 eV at +2, 0.02 eV at +1, 0.01 eV at 0 and 0.02 eV at −1.", "HSE06 often makes so wide a gap too narrow, by a few tenths of an eV or, in the widest, by over 2 eV, so levels may lie further from one edge or both than is given, and one just inside the true gap may be missed."]}, "run_times": {"this_property": ["Our DFT code, r²SCAN single point (16 atoms, 3×3×3 k-mesh): 11 s on 4 vCPUs (AMD EPYC).", "Our DFT code, HSE06 single point with band energies (16 atoms, 3×3×3 k-mesh, bands at 1 k-point): 47 s on 16 vCPUs (AMD EPYC).", "Our DFT code, r²SCAN single point with band energies (16 atoms, 4×4×4 k-mesh, bands at 4 k-points): 15 s on 4 vCPUs (AMD EPYC).", "Our DFT code, r²SCAN DFPT Γ-point phonons, permittivity and Born charges with their ground state (16 atoms, 4×4×4 k-mesh, further k-points of its own for the field's response): 81 s on 16 vCPUs (AMD EPYC).", "pydefect, finite-size charge corrections, 28 runs: 2 to 3 s each on 4 vCPUs (AMD EPYC), summing to 70 s.", "Its runs, timed or not, include those on the perfect crystal, and the semilocal search for the defect's structures."]}}